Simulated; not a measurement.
{"material": "amorphous SiO₂/largely crystalline HfO₂ with an oxide layer of 50% Ga and 50% Nb", "family": "dipole layers between amorphous silica and largely crystalline hafnia", "design": {"dopant": "Ga", "codopant": "Nb", "share": 50}, "added_cations_1e14_per_cm2": {"Ga": 3.63, "Nb": 3.63}, "method": "Learned potentials made this structure. NEP89 quenched the two films, and PET-MAD relaxed them, and then, with every mass set to 25 u, melted the middle of the stack at 5000 K, held it at 3200 K for 4.5 ps, cooled it to 1400 K in 9 ps and then to 100 K, and relaxed it. r²SCAN at 500 eV (PAW, Γ point, dipole correction) then relaxed it for up to 12 steps, towards 0.12 eV/Å. Atoms tagged 0 stayed where the potentials put them, and those tagged 2 moved as one body. The undoped stacks' and crystalline oxides' values were calculated beforehand in the DFT code, with the same PAW files. A threshold shift is the vacuum step of a blank, which is the same stack with a layer of HfO₂, less this stack's.", "check_against_measurements": "This method missed its check: for six elements, differences between mean shifts were 0.32 V off, where 0.25 was allowed and predicting no change gives 0.44. That supports a large change's direction, and not its size. The other quantities are unchecked. No measured shift was compared for Ga. No measured shift was compared for Nb.", "limits": "There is no silicon channel, gate metal or fixed charge, and the layer was put at the interface by hand. The potentials have no explicit long-range electrostatics. PET-MAD's energies favour large dipoles more than r²SCAN's do, so it probably exaggerates differences between layers. The slab's free faces can set its gap. The melt's height is fixed by an assumed volume for each oxide, which the added thickness mostly repeats.", "note": "This is one small glass. Its step scatters from glass to glass by 0.6 to 1.2 V, depending on the layer, so only the mean of many is a prediction. A state's shares are as the DFT code divides it among the atoms, and another division would give other shares.", "zero_of_the_shifts": "The blank only adds HfO₂ to HfO₂, which should shift nothing, yet its vacuum step lies 0.26 ± 0.05 V from that of the stack with no layer, for an unknown cause. So the zero of these shifts is unsure by about that much, and those from the blank were mostly more negative than the measured ones. This layer's mean shift is negative from the blank and positive from the stack with no layer, so the calculation doesn't show which way it moves a threshold.", "threshold_shift_of_all_cells_V": {"mean": -0.053, "standard_error": 0.07, "cells": 127, "mean_from_the_stack_with_no_layer": 0.209}, "r2SCAN": {"vacuum_step_hafnia_less_silica_eV": -1.915, "slab_gap_eV": 3.421, "highest_filled_state_shares": {"O": 0.94, "Si": 0.0, "Hf": 0.04, "Nb": 0.01, "Ga": 0.02}, "lowest_empty_state_shares": {"O": 0.32, "Si": 0.0, "Hf": 0.06, "Nb": 0.62, "Ga": 0.0}, "threshold_shift_V": 0.639, "largest_force_left_eV_per_angstrom": 0.069, "dopants": {"Ga": {"effective_coordination_number": 3.69, "oxygen_bond_angstrom": 1.825, "share_of_its_oxygens_on_Si": 0.5, "share_of_its_oxygens_on_Hf": 0.29}, "Nb": {"effective_coordination_number": 4.97, "oxygen_bond_angstrom": 1.943, "share_of_its_oxygens_on_Si": 0.1, "share_of_its_oxygens_on_Hf": 0.76}}, "Si_O_Si_bridges": 43, "oxygens_on_one_Si": 10, "O_O_bonds": 0}, "structure_from_the_learned_potentials": {"cell_angstrom": [10.5, 10.5, 29.0], "elements": "O O O O O O Si O Si Si Si O O O O O Si Si Si O O O O O O Si Si Si O O O Si O O O O Si O O O O Si O O O O Si Si O O Si Si O O Si O O O O O Si Si Si Si O O O Si O O O Si O O Hf O O Hf Hf Hf O O O Hf O O O O Hf O O O Hf O O Hf O O O O Hf O Hf O O Hf O O O O O O Hf Hf Hf O Hf Hf O O O Hf Hf O Hf O O O Hf O Hf O O O O O O O O Hf Hf O O Hf O O O O Nb O O O O Nb O Ga Nb O O O Nb Ga O O Ga Ga O O", "tags": "010001100100101110101101100111011110100001101111011100001100000110101010222211121121122122122121222111221222211122111111122211121211212121222211111111111111111111111111", "positions_angstrom": [[2.609, 7.785, 8.122], [8.104, 5.627, 11.61], [5.663, 5.964, 8.339], [4.306, 8.141, 6.174], [8.296, 1.01, 6.01], [6.819, 6.877, 16.194], [8.189, 9.96, 11.066], [8.242, 5.737, 7.334], [5.286, 4.387, 8.273], [9.383, 4.637, 11.552], [10.488, 8.053, 6.288], [6.395, 3.799, 7.263], [3.863, 3.162, 11.611], [2.153, 3.563, 5.554], [5.502, 3.753, 9.724], [1.325, 9.751, 9.279], [2.485, 4.055, 11.454], [8.825, 5.439, 5.847], [1.273, 8.145, 8.965], [3.838, 4.085, 7.611], [4.963, 1.203, 10.127], [2.546, 5.643, 11.838], [0.274, 1.742, 5.844], [6.962, 10.022, 9.995], [5.968, 7.127, 11.455], [6.728, 1.001, 6.34], [0.624, 3.317, 6.088], [2.421, 9.202, 13.193], [7.816, 7.035, 9.531], [9.628, 10.306, 10.453], [6.477, 1.127, 7.968], [5.788, 0.219, 9.12], [1.508, 3.2, 12.425], [8.237, 8.444, 11.656], [6.38, 2.594, 11.957], [6.797, 8.0, 7.358], [0.656, 3.453, 9.268], [1.538, 8.068, 5.77], [9.853, 0.628, 8.038], [2.889, 5.972, 6.098], [6.051, 10.086, 5.917], [1.266, 6.668, 11.803], [0.728, 1.876, 9.698], [4.785, 4.361, 5.194], [1.87, 0.207, 12.885], [2.024, 4.059, 9.892], [5.209, 2.648, 10.854], [0.17, 0.389, 9.394], [9.567, 6.902, 5.55], [9.927, 4.204, 10.065], [7.518, 7.064, 11.116], [7.33, 8.076, 15.079], [9.976, 4.324, 5.518], [4.895, 9.647, 8.238], [7.15, 6.618, 8.151], [6.222, 2.207, 5.357], [4.404, 6.208, 13.777], [1.072, 7.226, 10.28], [7.487, 4.775, 5.085], [0.604, 3.731, 7.642], [3.409, 4.463, 6.077], [5.507, 8.925, 6.92], [6.265, 3.812, 5.643], [7.768, 2.134, 12.689], [1.393, 7.991, 12.734], [0.049, 7.833, 7.939], [1.753, 7.145, 18.117], [2.859, 7.511, 6.538], [5.901, 8.323, 14.359], [9.984, 9.557, 5.939], [8.011, 0.598, 12.198], [9.77, 0.587, 6.431], [8.798, 3.567, 21.901], [1.806, 8.818, 21.908], [7.049, 10.231, 22.387], [3.549, 1.172, 23.915], [0.214, 4.763, 20.326], [10.208, 0.97, 18.677], [1.675, 3.237, 19.797], [5.3, 2.318, 23.489], [5.409, 5.287, 18.427], [3.688, 7.431, 19.675], [3.554, 8.863, 23.867], [8.748, 8.516, 19.816], [8.752, 5.745, 19.292], [1.802, 6.096, 22.099], [7.052, 6.422, 23.911], [4.224, 7.312, 16.749], [7.05, 4.981, 22.385], [1.801, 3.568, 21.904], [8.907, 3.25, 12.287], [5.304, 3.565, 21.902], [3.55, 10.23, 22.39], [7.882, 9.459, 15.669], [8.8, 8.816, 21.905], [4.679, 2.803, 15.996], [0.052, 6.422, 23.913], [5.299, 0.844, 22.101], [7.051, 1.173, 23.911], [9.592, 4.204, 15.093], [3.684, 9.294, 16.444], [1.913, 4.646, 18.335], [8.8, 2.319, 23.486], [3.552, 3.613, 23.861], [2.463, 9.641, 17.97], [1.803, 7.567, 23.491], [1.801, 0.845, 22.1], [0.05, 1.173, 23.913], [3.553, 6.42, 23.911], [5.949, 4.271, 15.325], [5.746, 1.62, 19.46], [1.686, 1.585, 18.477], [0.051, 10.232, 22.389], [3.551, 4.981, 22.385], [0.208, 5.844, 18.499], [6.886, 4.213, 20.235], [3.631, 0.934, 18.675], [3.429, 5.922, 18.183], [3.646, 4.802, 20.204], [9.45, 1.436, 16.592], [10.444, 2.228, 20.232], [5.302, 7.568, 23.487], [1.801, 2.318, 23.489], [0.05, 8.864, 23.864], [5.306, 8.582, 19.843], [3.569, 9.983, 20.25], [8.685, 9.886, 18.347], [8.801, 0.842, 22.099], [1.863, 8.575, 19.634], [5.299, 8.816, 21.902], [7.31, 5.839, 17.926], [7.029, 9.882, 20.298], [5.302, 6.093, 22.096], [10.19, 3.664, 18.096], [7.048, 8.864, 23.861], [3.704, 4.807, 16.282], [7.051, 3.615, 23.863], [0.015, 7.534, 19.772], [0.048, 3.615, 23.86], [0.051, 4.983, 22.386], [8.802, 7.568, 23.49], [8.802, 6.095, 22.099], [0.174, 10.002, 20.061], [8.876, 3.679, 19.744], [1.025, 6.442, 15.054], [3.485, 2.319, 20.219], [4.01, 0.795, 16.591], [6.614, 1.312, 16.796], [9.844, 6.064, 15.055], [9.414, 6.329, 16.93], [8.308, 1.78, 19.114], [4.33, 2.949, 17.997], [7.718, 3.935, 17.586], [5.092, 3.606, 19.718], [8.519, 7.299, 14.293], [8.007, 0.754, 15.582], [6.947, 0.568, 18.502], [7.648, 1.972, 14.293], [0.006, 5.666, 12.27], [2.694, 9.129, 14.812], [5.008, 5.899, 15.437], [5.011, 7.72, 12.823], [3.797, 8.952, 12.396], [5.305, 9.756, 18.201], [2.406, 1.871, 13.247], [9.16, 3.282, 16.588], [6.986, 7.553, 19.254], [3.565, 2.403, 14.482]]}, "structure_after_r2SCAN": {"cell_angstrom": [10.5, 10.5, 29.0], "elements": "O O O O O O Si O Si Si Si O O O O O Si Si Si O O O O O O Si Si Si O O O Si O O O O Si O O O O Si O O O O Si Si O O Si Si O O Si O O O O O Si Si Si Si O O O Si O O O Si O O Hf O O Hf Hf Hf O O O Hf O O O O Hf O O O Hf O O Hf O O O O Hf O Hf O O Hf O O O O O O Hf Hf Hf O Hf Hf O O O Hf Hf O Hf O O O Hf O Hf O O O O O O O O Hf Hf O O Hf O O O O Nb O O O O Nb O Ga Nb O O O Nb Ga O O Ga Ga O O", "tags": "010001100100101110101101100111011110100001101111011100001100000110101010222211121121122122122121222111221222211122111111122211121211212121222211111111111111111111111111", "positions_angstrom": [[2.609, 7.785, 8.122], [8.079, 5.602, 11.583], [5.663, 5.964, 8.339], [4.306, 8.141, 6.174], [8.296, 1.01, 6.01], [6.83, 6.772, 16.142], [8.152, 9.921, 11.056], [8.242, 5.737, 7.334], [5.286, 4.387, 8.273], [9.356, 4.616, 11.523], [10.488, 8.053, 6.288], [6.395, 3.799, 7.263], [3.85, 3.152, 11.597], [2.153, 3.563, 5.554], [5.507, 3.748, 9.723], [1.321, 9.744, 9.287], [2.467, 4.021, 11.415], [8.825, 5.439, 5.847], [1.27, 8.143, 8.958], [3.838, 4.085, 7.611], [4.943, 1.2, 10.116], [2.5, 5.615, 11.768], [0.274, 1.742, 5.844], [6.934, 10.009, 9.988], [5.9, 6.994, 11.281], [6.728, 1.001, 6.34], [0.624, 3.317, 6.088], [2.409, 9.146, 13.114], [7.863, 7.038, 9.509], [9.598, 10.209, 10.425], [6.477, 1.127, 7.968], [5.777, 0.222, 9.11], [1.469, 3.175, 12.368], [8.116, 8.416, 11.682], [6.358, 2.566, 11.956], [6.797, 8.0, 7.358], [0.64, 3.423, 9.257], [1.538, 8.068, 5.77], [9.853, 0.628, 8.038], [2.889, 5.972, 6.098], [6.051, 10.086, 5.917], [1.223, 6.635, 11.769], [0.668, 1.856, 9.73], [4.785, 4.361, 5.194], [1.855, 0.14, 12.77], [2.029, 4.001, 9.852], [5.196, 2.64, 10.843], [0.143, 0.359, 9.401], [9.567, 6.902, 5.55], [9.927, 4.21, 10.046], [7.477, 7.024, 11.071], [7.348, 7.868, 14.958], [9.976, 4.324, 5.518], [4.895, 9.647, 8.238], [7.15, 6.618, 8.151], [6.222, 2.207, 5.357], [4.21, 6.047, 13.634], [1.038, 7.212, 10.262], [7.487, 4.775, 5.085], [0.604, 3.731, 7.642], [3.409, 4.463, 6.077], [5.507, 8.925, 6.92], [6.265, 3.812, 5.643], [7.758, 2.112, 12.661], [1.356, 7.934, 12.728], [0.049, 7.833, 7.939], [1.71, 7.028, 18.028], [2.859, 7.511, 6.538], [5.908, 7.788, 14.191], [9.984, 9.557, 5.939], [8.014, 0.581, 12.17], [9.77, 0.587, 6.431], [8.743, 3.431, 21.807], [1.75, 8.682, 21.814], [6.993, 10.096, 22.292], [3.493, 1.036, 23.821], [0.17, 4.638, 20.23], [10.178, 0.863, 18.578], [1.633, 3.128, 19.704], [5.245, 2.183, 23.395], [5.361, 5.179, 18.38], [3.652, 7.32, 19.553], [3.499, 8.728, 23.772], [8.707, 8.419, 19.714], [8.704, 5.585, 19.183], [1.746, 5.96, 22.004], [6.996, 6.287, 23.816], [4.196, 7.243, 16.619], [6.995, 4.846, 22.291], [1.746, 3.433, 21.81], [8.886, 3.229, 12.247], [5.248, 3.429, 21.808], [3.494, 10.095, 22.295], [7.679, 9.36, 15.417], [8.745, 8.68, 21.81], [4.563, 2.836, 15.898], [-0.004, 6.287, 23.818], [5.244, 0.709, 22.006], [6.995, 1.038, 23.817], [9.707, 4.048, 15.021], [3.629, 9.238, 16.398], [1.867, 4.528, 18.225], [8.744, 2.184, 23.392], [3.496, 3.478, 23.766], [2.38, 9.54, 17.89], [1.747, 7.432, 23.396], [1.746, 0.71, 22.006], [-0.006, 1.038, 23.819], [3.497, 6.285, 23.817], [5.866, 4.242, 15.154], [5.691, 1.526, 19.343], [1.645, 1.49, 18.39], [-0.005, 10.097, 22.295], [3.496, 4.846, 22.29], [0.16, 5.714, 18.396], [6.846, 4.069, 20.137], [3.583, 0.84, 18.605], [3.382, 5.808, 18.028], [3.571, 4.678, 20.124], [9.427, 1.29, 16.499], [10.404, 2.102, 20.145], [5.246, 7.432, 23.392], [1.745, 2.183, 23.394], [-0.006, 8.728, 23.77], [5.264, 8.454, 19.747], [3.519, 9.861, 20.16], [8.623, 9.763, 18.219], [8.745, 0.707, 22.004], [1.817, 8.443, 19.538], [5.244, 8.681, 21.807], [7.264, 5.688, 17.834], [6.977, 9.77, 20.201], [5.246, 5.958, 22.002], [10.131, 3.508, 18.011], [6.993, 8.729, 23.767], [3.691, 4.766, 16.182], [6.995, 3.48, 23.768], [-0.051, 7.417, 19.647], [-0.008, 3.48, 23.765], [-0.005, 4.848, 22.292], [8.746, 7.432, 23.395], [8.746, 5.959, 22.004], [0.096, 9.88, 19.974], [8.834, 3.537, 19.662], [1.121, 6.305, 15.074], [3.437, 2.202, 20.149], [3.97, 0.733, 16.535], [6.613, 1.144, 16.708], [9.952, 5.903, 14.958], [9.412, 6.158, 16.811], [8.267, 1.654, 19.026], [4.259, 2.887, 17.918], [7.655, 3.81, 17.404], [5.035, 3.503, 19.629], [8.617, 7.167, 14.256], [7.982, 0.633, 15.484], [6.903, 0.446, 18.41], [7.674, 1.943, 14.266], [-0.026, 5.636, 12.275], [2.707, 9.102, 14.721], [5.003, 5.914, 15.244], [4.87, 7.486, 12.624], [3.772, 8.85, 12.306], [5.238, 9.639, 18.108], [2.335, 1.812, 13.158], [9.129, 3.145, 16.475], [6.952, 7.44, 19.162], [3.476, 2.338, 14.407]]}, "run_times": ["melt and quench of 2 cells with the learned potential PET-MAD, 64 runs (168 atoms): 3,096 to 5,842 s each on 4 vCPUs (AMD EPYC, Intel Xeon).", "r²SCAN relaxation, 127 runs (168 atoms): 116 to 860 s each on 16 vCPUs (AMD EPYC, Intel Xeon).", "HSE06 single point, 4 runs (168 atoms): 423 to 811 s each on 16 vCPUs (AMD EPYC, Intel Xeon)."]}